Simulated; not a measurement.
{"formula": "RbKNpO4", "space_group": "I4mm", "property": "refractive index and optical absorption", "method": {"name": "r²SCAN by independent particles, moved to HSE06's gap, without excitons, local fields, phonons or spin–orbit coupling", "program": "dft", "known_error": "We have no test on magnets, and in our tests on 54 other crystals with direct gaps over 1.2 eV, it missed the refractive index measured below the gap by 3% on average."}, "notes": ["Spin–orbit coupling, which is left out, splits a partly filled f shell, and may change the gap and this spectrum markedly.", "The onsets share the error of HSE06's gap. We have no test on such magnets, and in our tests on four magnetic dioxides of actinides HSE06 missed the measured gap by 0.3 eV on average.", "The remaining notes are on the crystal's structure and ground state.", "A partly filled 5f shell has several states in r²SCAN, and a calculation can end in one that is up to 0.1 eV per atom above the lowest, with another gap and another ranking of the magnetic orders.", "The ground state's moments on neptunium are the spins alone, without the orbital moments that spin–orbit coupling brings. The real moments on neptunium, and their order, may be quite different, or they may vanish.", "r²SCAN puts the filled 5f levels of neptunium too high and the empty ones too low, so the real gap may be much wider than r²SCAN's, as it was by 1.5 to 2 eV in our tests of three dioxides.", "With spin–orbit coupling a gap in r²SCAN is usually too narrow, so it needn't be nearer the real one than the gap without.", "r²SCAN can choose the wrong magnetic order, or give one to a crystal that really has none."], "caution": "Some of these results are doubtful; see the notes after them.", "structure": {"cell": {"a": 4.32, "c": 13.553}, "sites": [["Rb", "2a", 0, 0, 0], ["K", "2a", 0, 0, 0.3008], ["Np", "2a", 0, 0, 0.6541], ["O", "2a", 0, 0, 0.5132], ["O", "2a", 0, 0, 0.7943], ["O", "4b", 0, 0.5, 0.1557]], "relaxed_in": "r²SCAN", "starting_structure": "a calculated one from the Alexandria database"}, "values": {"refractive_index_at_long_wavelengths": 1.88, "electronic_permittivity": 3.55, "refractive_index_at_589_nm": 1.93, "refractive_index_at_589_nm_by_polarisation": {"across c": 1.94, "along c": 1.92}, "birefringence_at_long_wavelengths": 0.002, "birefringence_at_589_nm": 0.021, "abbe_number": 24, "onset_of_direct_absorption_at_1_per_μm_eV": 4.41, "onset_above_band_gap_eV": 0.88, "onset_of_direct_absorption_at_10_per_μm_eV": 4.5, "direct_absorption_at_589_nm_per_μm": 0, "efficiency_of_an_ideal_solar_cell_0.5_μm_thick_by_direct_absorption_percent": 0.0}, "ground_state": {"method": "r²SCAN", "program": "dft", "energy_above_hull_meV_per_atom": 4, "magnetic_order": "antiferromagnetic"}, "notes_on_the_results": {"notes": ["Every transition is moved up by 1.85 eV, which makes the least direct gap 3.53 eV, as in HSE06. That is also its band gap.", "The transition across r²SCAN's least direct gap is forbidden or nearly so: its Kane energy 2|p|²/m is under 0.01 eV. The first transition at that point whose mean Kane energy is 1 eV or more lies 0.96 eV higher.", "Direct absorption that is under 1 per μm, but can still matter in a thick piece, begins at the least direct gap of 3.53 eV.", "Some polarisation reaches 1 per μm at 4.36 eV, and at 4.88 eV all of them do, a spread of 0.53 eV. By axis, it is first reached at 4.36 eV across c and 4.88 eV along c.", "Up to 11 eV, the mean ε₂, smoothed by 0.1 eV, has 5 peaks, of which the lowest in energy and the most prominent are 3.7 at 4.8 eV, 2.6 at 5.7 eV, 3.2 at 6.8 eV and 3.7 at 9.5 eV.", "The shift exceeds the gap that it corrects, so the strength of the absorption near the edge is uncertain. Where that absorption is strong, the index is uncertain too, even at long wavelengths. In a magnet one shift for all transitions is crude, and those within an ion's own shell, which colour many such crystals, are missing. With Np, spin–orbit coupling could lower the edge by anything from almost nothing to about 1.2 eV, and no value from this spectrum is corrected for that. If p, d or f levels of Np form a band edge, spin–orbit coupling mixes them, which can brighten a weak or forbidden transition, though not one that parity forbids, and can shrink the spread between polarisations. r²SCAN misplaces the f levels of Np, so the transitions from or to them are unreliable."]}, "run_times": {"this_property": ["HSE06 single point with band energies, 2 runs (14 atoms, 36 k-points, bands at 3 k-points, spin-polarised): 2.4 to 2.7 min each on 16 vCPUs (Intel Xeon).", "PBEsol+U single point, 2 runs (14 atoms, 3×3×3 k-mesh, spin-polarised): 12 to 24 s each on 4 vCPUs.", "PBEsol+U search for the lowest filling of the orbitals (14 atoms, 3×3×3 k-mesh, spin-polarised, light settings): 22 s on 4 vCPUs (Intel Xeon).", "r²SCAN single point with independent-particle optics, 2 runs (14 atoms, 144 k-points, spin-polarised): 32 s (1 k-point for the optics, 46 empty bands) and 6.2 min (75 empty bands, k·p interpolation between the k-points) on 16 vCPUs (AMD EPYC).", "Together these used 3.2 vCPU-hours."]}}